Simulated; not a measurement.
{"fragment": "O", "formula": "O", "covered_by": "(Cp)*, 2 in the cell, or 1.3 a nm²", "abbreviations": {"Cp": "cyclopentadienyl, C5H5"}, "face": "Ru(0001)", "about": "Part of a network of reactions for the thermal atomic layer deposition of Ru on itself. The slab was cut from the crystal at rev-vdW-DF2's lattice (a = 2.711, c = 4.276 Å), and is 6.4 Å thick, with its lowest 50% of atoms held. In rev-vdW-DF2's tests of this slab with Cl, CO and an adatom, a finer k-mesh than the energies' moved an energy of adsorption by up to 0.01 eV (0.5%), a wider cell (where the site was the same) by 0.01 eV (0.6%), and more held layers by 0.07 eV (3.3%), where the percentages are of those energies' mean size.", "method": "Plane-wave PAW DFT in our DFT code. rev-vdW-DF2 made the structures and vibrations, from starts that learned potentials proposed, and r²SCAN+rVV10, optB88-vdW and RPBE are single points on those structures. optB88-vdW is close kin to rev-vdW-DF2, so their agreement shows little. RPBE has no dispersion, so it binds large fragments too weakly, to the slab and to each other. A star marks what is adsorbed. Energies are electronic, with no zero-point energy unless they say so. PET-MAD ran with D3 dispersion. The slab is Ru100, with its lowest 50 atoms held, in a cell of 1.59 nm² by 22.5 Å, with a dipole correction. Its k-mesh is 2×2 shifted for structures and 3×3 shifted for energies, which are extrapolated from a Gaussian smearing of 0.2 eV. Each energy had a search for lower electronic states. rev-vdW-DF2's also tested for a magnet, and the other methods have spin only where it found one. In a bond or a structure the slab's atoms are marked (s) and the layer's (l), and z is from the slab's highest atom under the layer alone. Atoms count as bonded within 1.22 times the sum of their covalent radii plus 0.1 Å, and hollows of different stacking aren't told apart. Wavenumbers are with the slab held still, so by the reduced mass the stretch of a bond to one of its atoms is too low, by up to about half where that atom is much the lighter. The layer is held still too, so the stretch of a heavy atom's bond to one of its light atoms can be several times too low. The layer's copies are spectators, and whatever the equation names is added to them. Every structure has that same count, which stay whole on the slab but are arranged anew, and its energy is taken against the layer alone, as its own search arranged it, which needn't be the lowest way. What is added can squeeze the spectators into the rest of a small cell, which can cost more than on a wide face at this coverage. Only a metal atom that is added, bare or in a complex, may bond to spectators, and not if one of its ligands is their like. Any other bond to one counts as another species, and so as another step. Whether such a layer would form, or last at a process's temperature, isn't tested here.", "the_layer_alone_in_rev-vdW-DF2": {"copies_by_their_bonds": {"C to 1 Ru (×5)": 2}}, "known_errors": ["Against 9 binding energies of H, O and small molecules on Ru, Rh and Ir, derived from measurements, the mean absolute error was 0.33 eV (29% of the mean size) in rev-vdW-DF2, 0.49 (43%) in r²SCAN+rVV10, 0.33 (29%) in optB88-vdW and 0.29 (25%) in RPBE. In rev-vdW-DF2, all of them were too strong. RPBE's error is mostly that of NH₃ and two alkanes, which it binds too weakly or not at all. In rev-vdW-DF2, 7 differences between them of over 0.2 eV (0.61 on average) were 25% off, and 100% had the right sign. So rev-vdW-DF2 missed our pass mark (0.2 eV and 25%, with differences under 50% off and 85% right in sign). Trends between faces are barely tested. No measured case had a halogen, a precursor or a large ligand, or was on Mo or a compound.", "That check is of clean faces. Among spectators only two values were checked, water's binding among O on Ru and CO's barrier to burning among O on Rh (with 0.44 of a layer, against the measured 0.5), and the mean absolute error was 0.18 eV (20% of the mean size) in rev-vdW-DF2, 0.33 (37%) in r²SCAN+rVV10, 0.18 (21%) in optB88-vdW and 0.27 (30%) in RPBE. These are too few for a pass.", "A lower arrangement may exist. A fragment that is no step's reactant has seldom had such a start.", "Of 161 random states and tops on covered faces, a search twice as long from another seed found one lower by over 0.1 eV for 29 (18%), by 1.12 eV at most, and only a higher one for 25. It found one for 1 of the 2 that had none.", "In 14 random cases with no spin in the narrower cells, VASP's r²SCAN+rVV10 gave the saddles' heights over their two ends within 0.008 eV of this program's on average (1.0% of their mean size), and 0.04 eV at worst."], "search": "The learned potential PET-MAD relaxed 56 starts, and then 32 changes to the lowest. Another learned potential relaxed the lowest again. DFT relaxed 4 of the proposed structures.", "reaction": "H2O(g) → O* + H2(g)", "its_energy_eV": {"covered": {"rev-vdW-DF2": -0.61, "r²SCAN+rVV10": -0.67, "optB88-vdW": -0.67, "RPBE": -0.14, "range": "0.53 eV, 101% of their mean size (0.06 eV without RPBE)", "signs": "agree"}, "clean": {"rev-vdW-DF2": -0.63, "r²SCAN+rVV10": -0.72, "optB88-vdW": -0.68, "RPBE": -0.18}}, "rise_from_the_clean_face_eV": {"rev-vdW-DF2": 0.02, "r²SCAN+rVV10": 0.05, "optB88-vdW": 0.01, "RPBE": 0.04, "range": "0.04 eV, of values near zero (0.04 eV without RPBE)", "signs": "too near zero to tell"}, "in_rev-vdW-DF2": {"bonded": "O to 3 Ru", "bonded_on_the_clean_face": "O to 3 Ru", "bonds_to_the_slab_Å": {"O1–Ru(s)": [2.0, 2.0, 2.0]}, "bader_charge_e": -0.88, "work_function_eV": {"the_layer_alone": 4.33, "with_it": 4.36}, "wavenumbers_cm-1": "372 378 460", "to_the_nearest_spectators_Å": ["O1–H(l) 2.89", "O1–H(l) 3.74"], "structure_Å": "O1 0.00 0.00 1.12; Ru(s) -1.43 -0.81 -0.03; Ru(s) 0.01 1.63 -0.04; Ru(s) 1.44 -0.79 -0.02; H(l) -0.54 -2.48 2.51; H(l) -0.84 3.35 2.56"}, "notes": ["Some of the clean face's values are from a cell of another width."], "run_times": ["a search for a fragment's layers with the learned potential PET-MAD (180 atoms): 3,117 s on 16 vCPUs (AMD EPYC).", "anneals by molecular dynamics, and relaxations with a learned potential, and not DFT (120 atoms): 111 s on one shared H100.", "relaxations with a learned potential, and not DFT, 2 runs (120 to 121 atoms): 2 s each on one shared H100.", "rev-vdW-DF2 relaxation of a slab in our DFT code, 8 runs (120 to 121 atoms): 376 to 871 s each on 16 vCPUs (AMD EPYC, Intel Xeon).", "rev-vdW-DF2 single point on a slab in our DFT code, with a search for lower electronic states, 4 runs (120 to 121 atoms): 217 to 748 s each on 16 vCPUs (AMD EPYC).", "a search for a fragment's poses with the learned potential PET-MAD (101 atoms): 40 s on 16 vCPUs (AMD EPYC).", "a search for a fragment's poses among spectators with the learned potential PET-MAD (121 atoms): 266 s on 16 vCPUs (AMD EPYC).", "r²SCAN+rVV10 single point on a slab in our DFT code, with a search for lower electronic states, 2 runs (120 to 121 atoms): 400 to 756 s each on 16 vCPUs (Intel Xeon).", "optB88-vdW single point on a slab in our DFT code, with a search for lower electronic states, 2 runs (120 to 121 atoms): 198 to 261 s each on 16 vCPUs (Intel Xeon).", "RPBE single point on a slab in our DFT code, with a search for lower electronic states, 2 runs (120 to 121 atoms): 87 to 144 s each on 16 vCPUs (AMD EPYC).", "rev-vdW-DF2 force constants of an adsorbate by finite differences in our DFT code (121 atoms): 792 s on 16 vCPUs (Intel Xeon)."]}